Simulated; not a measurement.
{"formula": "CdSO4", "space_group": "Cmcm", "property": "surface energy and band edges", "of": {"face": "(0 1 0)", "termination": "2 O, with S at 0.79 Å beneath it as cut"}, "method": {"name": "r²SCAN on a slab, with HSE06 for the band edges that are marked so", "program": "dft", "known_error": "In our tests on ten faces, ionisation energies were on average 0.4 eV off in HSE06 and 0.8 in r²SCAN, and up to 1.1 and 1.7 too low (MgO), and seven faces' affinities 0.3 and 0.4 eV off on average, and up to 0.9 and 1.2; the surface energy is untested."}, "notes": ["The band edges are the crystal's own, and leave out the face's states in the gap.", "The cut breaks 10.4 Cd–O (2.25 Å) bonds per nm², for the two new faces together.", "The slab is bare and stoichiometric. A learned potential (PET-OMat) chose its cut and starting positions, from which r²SCAN relaxed it, with its middle held. A reconstruction may have been missed.", "The remaining notes are on the crystal's structure and ground state.", "The gap in r²SCAN is typically 20 to 30% too narrow, by our tests."], "structure": {"cell": {"a": 5.346, "b": 8.223, "c": 7.178}, "sites": [["Cd", "4a", 0, 0, 0], ["S", "4c", 0, 0.36, 0.25], ["O", "8f", 0, 0.2644, 0.0783], ["O", "8g", 0.2274, 0.4673, 0.25]], "relaxed_in": "r²SCAN", "starting_structure": "a calculated one from the Materials Project", "slab": {"atoms": 60, "thickness_A": 20.6, "surface_cell": {"a": 5.35, "b": 7.18, "gamma": 90.0}}}, "values": {"surface_energy_J_per_m2": 0.61, "ionisation_energy_eV": 8.62, "electron_affinity_eV": 4.82, "ionisation_energy_hse06_eV": 9.48, "electron_affinity_hse06_eV": 4.45, "gap_at_face_eV": 3.11, "filled_surface_states_above_valence_top_eV": 0.41, "empty_surface_states_below_conduction_bottom_eV": 0.28, "tensile_surface_stress_averaged_over_directions_N_per_m": 1.6, "outer_atoms_move_out_from_slab_middle_A": {"O": -0.21}}, "ground_state": {"method": "r²SCAN", "program": "dft", "energy_above_hull_meV_per_atom": 0, "magnetic_order": "none"}, "run_times": {"this_property": ["The learned potential PET-OMat, first guess at the structure, which DFT may not use (12 atoms): 11 s on 4 vCPUs (AMD EPYC).", "The learned potential PET-OMat, screening and relaxations of candidate slabs, 3 runs (at most 128 atoms): from 1.9 min (1 face) to 14 min (13 faces) on 16 vCPUs (AMD EPYC), summing to 18 min.", "r²SCAN relaxation in a fixed cell, 10 runs (cell with vacuum): from 13 s (36 atoms, 9 k-points, 7 steps) to 66 s (60 atoms, 12 k-points, 9 steps) on 16 vCPUs (AMD EPYC), summing to 5.7 min.", "r²SCAN single point, 11 runs (cell with vacuum): from 11 s (36 atoms, 15 k-points) to 26 s (72 atoms, 10 k-points) on 16 vCPUs (AMD EPYC), summing to 3.3 min.", "r²SCAN single point, 7 runs: from 9 s (12 atoms, 72 k-points) to 28 s (36 atoms, 12 k-points, cell with vacuum) on 4 vCPUs (AMD EPYC), summing to 2.2 min.", "r²SCAN single point with band energies, 5 runs (bands at 22 k-points, cell with vacuum): from 33 s (60 atoms, 12 k-points) to 56 s (72 atoms, 10 k-points) on 16 vCPUs (AMD EPYC), summing to 3.7 min.", "r²SCAN single point with band energies, 2 runs (12 atoms, bands at 1 k-point): 6 s (45 k-points) and 7 s (63 k-points) on 4 vCPUs (AMD EPYC).", "HSE06 single point with band energies (12 atoms, 45 k-points, bands at 2 k-points): 14 s on 16 vCPUs (AMD EPYC).", "HSE06 single point, 5 runs (6 k-points, cell with vacuum): from 25 s (36 atoms) to 89 s (48 atoms) on 16 vCPUs (AMD EPYC), summing to 4.8 min.", "Together these used 9.6 vCPU-hours.", "These runs were for 5 cuts of its faces together."]}}